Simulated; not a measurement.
{"formula": "K4Nb6O17", "space_group": "Pnma", "property": "a calculation that gave no result", "of": "the optical frequencies, with the atoms that move in each", "method": {"name": "lattice dynamics at Γ, starting from the crystal as relaxed in HSE06+D3", "program": "our DFT code", "in_general": "The harmonic frequencies at the zone centre of the primitive cell are calculated in the ground state's own method and magnetic order, for a metal or an insulator. They leave out the longitudinal shift, anharmonicity and the rest of the zone, so they can't show that a crystal is stable. Against 15 or more crystals' measurements, r²SCAN's and HSE06's highest frequency was typically 2 or 3% off, more if soft. Our DFT code gives the force constants, or VASP the forces on displaced atoms, from which our own scripts take them. The scripts impose the crystal's symmetry and the acoustic sum rule, and find the modes."}, "notes": ["Its times may leave out other runs that it had begun."], "structure": {"cell": {"a": 32.557, "b": 7.759, "c": 6.426}, "sites": [["K", "4c", 0.0202, 0.25, 0.2158], ["K", "4c", 0.0839, 0.25, 0.6681], ["K", "4c", 0.2177, 0.25, 0.3541], ["K", "4c", 0.28, 0.25, 0.8499], ["Nb", "4c", 0.4053, 0.25, 0.3608], ["Nb", "4c", 0.4521, 0.25, 0.8171], ["Nb", "8d", 0.1258, 0.0071, 0.238], ["Nb", "8d", 0.1752, 0.0022, 0.7948], ["O", "4c", 0.0047, 0.25, 0.626], ["O", "4c", 0.1196, 0.25, 0.2129], ["O", "4c", 0.1702, 0.25, 0.7778], ["O", "4c", 0.3422, 0.25, 0.2842], ["O", "4c", 0.3809, 0.25, 0.6978], ["O", "4c", 0.4299, 0.25, 0.1089], ["O", "4c", 0.4554, 0.25, 0.5124], ["O", "8d", 0.0675, 0.5116, 0.3094], ["O", "8d", 0.1086, 0.5118, 0.9123], ["O", "8d", 0.1488, 0.0041, 0.4985], ["O", "8d", 0.1798, 0.5032, 0.0942], ["O", "8d", 0.2262, 0.5243, 0.71]], "relaxed_in": "HSE06+D3", "starting_structure": "a measured one from the Crystallography Open Database"}, "notes_on_the_results": {"notes": ["It was stopped before it finished."]}, "run_times": {"this_calculation": ["Our DFT code, HSE06+D3 DFPT Γ-point phonons with their ground state, unfinished (108 atoms, 9 k-points): 17 h on 32 vCPUs (Intel Xeon)."]}}